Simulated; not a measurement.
{"formula": "Ti6AuC4", "space_group": "Cmcm", "property": "Bader charges", "method": {"name": "r²SCAN, with Bader's analysis of the density", "program": "our DFT code", "known_error": "In our tests on over 100 crystals, our DFT code's and VASP's mean charges of an element differed by 0.01 e in the median, and by about 0.3 e at most, in perchlorates, where our DFT code's match a calculation with all the electrons."}, "notes": ["Sites are numbered by element in the order of the structure's list, and are given only where an element's atoms differ by 0.05 e or more.", "A Bader charge is not an oxidation state: in a salt it's usually smaller, and in an alloy it also counts how the atoms share the space.", "Our own script averages the atoms' charges, and gives any maximum of the density on a bond between two like atoms of a non-metal or metalloid to those atoms.", "Electrons between the atoms, as in an electride, count as an atom's unless the density has a maximum there.", "The values leave out spin–orbit coupling."], "structure": {"cell": {"a": 3.117, "b": 10.423, "c": 16.495}, "sites": [["Ti", "4a", 0, 0, 0], ["Ti", "4c", 0, 0.1395, 0.25], ["Ti", "8f", 0, 0.2752, 0.5762], ["Ti", "8f", 0, 0.4651, 0.1462], ["Au", "4c", 0, 0.8372, 0.25], ["C", "8f", 0, 0.0913, 0.1208], ["C", "8f", 0, 0.3611, 0.0394]], "relaxed_in": "r²SCAN", "starting_structure": "a calculated one from the Alexandria database"}, "values": {"mean_charges_e": {"Ti": 1.61, "Au": -1.85, "C": -1.95}, "charges_of_unlike_sites_e": {"Ti1": 1.74, "Ti2": 1.26, "Ti3": 1.74, "Ti4": 1.58, "C1": -1.97, "C2": -1.92}, "mean_basin_volumes_Å3": {"Ti": 9.2, "Au": 25.5, "C": 13.4}}, "ground_state": {"method": "r²SCAN", "program": "our DFT code", "energy_above_hull_meV_per_atom": 22, "magnetic_order": "none"}, "run_times": {"this_property": ["Our DFT code, r²SCAN single point with Bader charges (22 atoms, 441 k-points): 23 s on 16 vCPUs (AMD EPYC)."]}}